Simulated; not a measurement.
{"formula": "ScSe2S", "space_group": "Cmcm", "property": "band gap", "method": {"name": "HSE06, without phonons or spin–orbit coupling", "program": "dft", "known_error": "In our tests HSE06 closed several narrow gaps, of up to 0.3 eV, and an optical one of 0.75 eV. A zero can also be false where the real crystal has a lower symmetry."}, "notes": ["The calculation keeps the crystal's symmetry, so it could miss a gap that needs orbitals or charges to order, or atoms to pair."], "values": {"band_gap_eV": 0.0}, "structure": {"cell": {"a": 3.739, "b": 22.869, "c": 3.754}, "sites": [["Sc", "4c", 0, 0.178, 0.25], ["Se", "4c", 0, 0.5773, 0.25], ["Se", "4c", 0, 0.9225, 0.25], ["S", "4c", 0, 0.2928, 0.25]], "relaxed_in": "r²SCAN+rVV10", "starting_structure": "a calculated one from the Alexandria database"}, "ground_state": {"method": "r²SCAN+rVV10", "program": "dft", "energy_above_hull_meV_per_atom": 95, "band_gap_eV": 0.0, "magnetic_order": "none"}, "run_times": {"this_property": ["HSE06 single point with band energies (8 atoms, 100 k-points, bands at 9 k-points): 98 s on 16 vCPUs (AMD EPYC)."]}}